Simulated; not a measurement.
{"title": "Hf dissolved in MoSi₂", "series": ["Guests in MoSi₂, on the Mo site", "Guests in MoSi₂, on the Si site", "Hf in silicides, on a metal's site", "Hf in silicides, on a non-metal's site"], "method": "Plane-wave PAW DFT in our DFT code, in a neutral periodic cell of the ideal crystal, of fixed size, at 0 K, with no zero-point energy or spin–orbit coupling. The learned potential PET-OMat-S 1.0 proposed starting structures, and gives none of the values. r²SCAN relaxed them with quicker settings: a 2×2×2 k-mesh, a smearing of 0.2 eV, coarser grids, larger cores for a host's late metals, and plane waves that fade out around 390 eV. r²SCAN's energies are single points at those structures, on a 5×5×5 mesh (interpolated from a coarser one) with that cutoff at 450 eV and a search for lower electronic and magnetic states, and are extrapolated from a smearing of 0.1 eV to none. PBEsol, RPBE and optB86b-vdW gave single points on the coarse mesh, with spin only where r²SCAN has moments and with those structures stretched to each one's own lattice, and take r²SCAN's correction for the mesh.", "definitions": "A solution energy is that of putting one guest atom in the crystal, and is positive where that costs energy. The guest comes from hexagonal close-packed Hf. A removed host atom goes to a reservoir at either of two limits. Each is where the host meets that pure element (body-centred cubic Mo; diamond-cubic Si) or, if that comes first, where the other element's vacancies cost nothing. Each method has its own limits, which are named as in r²SCAN. These are outer bounds, which ignore antisites, the host's other compounds and any that the guest would form. A relaxation volume is by how much the defect would swell the crystal at a fixed shape (which the bulk modulus also assumes), from the cell's pressure. The strain energy is roughly what that swelling would take off the solution energy, and hasn't been taken off. A route's highest saddle includes the making of any vacancy, and so is its activation energy in equilibrium, along its easiest direction. Routes and sites that aren't listed aren't compared, and may be lower.", "known_errors": "These solution energies haven't been checked against measurements. In compounds, activation energies were on average 51% off the measured ones, and 9 of 10 were too high. That misses our mark for the values. In tests, a final mesh 1.6 times as dense moved 9 solution energies by 0.03 eV on average (0.9% of their size, and 0.06 eV at most). Cells of twice the size moved 15 solution energies by 0.05 eV on average (1.4% of their size, and 0.19 eV at most). VASP in our DFT code's place moved 9 solution energies by 0.01 eV on average (0.3% of their size, and 0.03 eV at most).", "doubts": ["Some of these results are doubtful; see the notes after them."], "host": {"name": "MoSi₂", "structure": "tetragonal MoSi₂ type", "space_group": "I4/mmm (139)", "r²SCAN lattice constants, Å": [3.202, 3.202, 7.819], "r²SCAN bulk modulus, GPa": 219, "supercell": "192 sites, at least 15.01 Å from their images", "formation energy, eV per atom": {"r²SCAN": -0.47, "PBEsol": -0.6, "RPBE": -0.46, "optB86b-vdW": -0.46}, "r²SCAN mean Bader charges, e": {"Mo": 0.15, "Si": -0.08}, "r²SCAN chemical potentials, in eV from the pure elements'": {"Mo-rich": {"Mo": 0.0, "Si": -0.71}, "Si-rich": {"Mo": -1.41, "Si": 0.0}}}, "sites": {"on the Mo site": {"solution energy, eV": {"against pure Mo": {"r²SCAN": 1.26, "PBEsol": 1.06, "RPBE": 1.13, "optB86b-vdW": 0.99}, "Mo-rich": {"r²SCAN": 1.26, "PBEsol": 1.06, "RPBE": 1.13, "optB86b-vdW": 0.99}, "Si-rich": {"r²SCAN": -0.15, "PBEsol": -0.74, "RPBE": -0.25, "optB86b-vdW": -0.39}}, "agreement": "r²SCAN, PBEsol, RPBE and optB86b-vdW put its value against pure Mo from 0.99 to 1.26 eV, a spread of 21% of r²SCAN's value.", "in r²SCAN": {"guest's nearest atoms' distances, Å": {"Si": [2.63, 2.63, 2.64, 2.64, 2.64, 2.64, 2.64, 2.64, 2.64, 2.64], "Mo": [3.22, 3.22, 3.22, 3.22]}, "guest's Bader charge, e": 1.19, "guest's Bader volume, Å³": 12.1, "guest's moment, μB": 0.0, "relaxation volume, Å³": 6.7, "those distances in the perfect crystal, Å": {"Si": [2.6, 2.6, 2.6, 2.6, 2.6, 2.6, 2.6, 2.6, 2.62, 2.62], "Mo": [3.2, 3.2, 3.2, 3.2]}, "guest's distance from the site, Å": 0.0, "largest move of a host atom, Å": 0.04, "strain energy of the fixed cell, eV": 0.01, "atoms around the guest (x y z from it, Å)": "Si 0.00 0.00 2.63; Si 0.00 0.00 -2.63; Si 1.62 -1.62 1.31; Si -1.62 -1.62 -1.31; Si -1.62 1.62 1.31; Si -1.62 1.62 -1.31; Si 1.62 -1.62 -1.31; Si -1.62 -1.62 1.31; Si 1.62 1.62 1.31; Si 1.62 1.62 -1.31; Mo 0.00 -3.22 0.00; Mo 0.00 3.22 0.00; Mo -3.22 0.00 0.00; Mo 3.22 0.00 0.00"}}, "on the Si site": {"solution energy, eV": {"against pure Si": {"r²SCAN": 1.69, "PBEsol": 1.94, "RPBE": 1.7, "optB86b-vdW": 1.59}, "Mo-rich": {"r²SCAN": 0.99, "PBEsol": 1.04, "RPBE": 1.01, "optB86b-vdW": 0.9}, "Si-rich": {"r²SCAN": 1.69, "PBEsol": 1.94, "RPBE": 1.7, "optB86b-vdW": 1.59}}, "agreement": "r²SCAN, PBEsol, RPBE and optB86b-vdW put its value against pure Si from 1.59 to 1.94 eV, a spread of 21% of r²SCAN's value.", "in r²SCAN": {"guest's nearest atoms' distances, Å": {"Mo": [2.67, 2.72, 2.72, 2.72, 2.72], "Si": [2.68, 2.7, 2.7, 2.7, 2.7, 3.17, 3.17, 3.17, 3.18]}, "guest's Bader charge, e": 1.43, "guest's Bader volume, Å³": 12.0, "guest's moment, μB": 0.0, "relaxation volume, Å³": 11.2, "those distances in the perfect crystal, Å": {"Si": [2.58, 2.63, 2.63, 2.63, 2.63, 3.2, 3.2, 3.2, 3.2], "Mo": [2.6, 2.6, 2.6, 2.6, 2.62]}, "guest's distance from the site, Å": 0.06, "largest move of a host atom, Å": 0.11, "strain energy of the fixed cell, eV": 0.03, "atoms around the guest (x y z from it, Å)": "Mo 0.00 0.00 2.67; Si 0.00 0.00 -2.68; Si 1.66 -1.66 1.34; Si -1.66 -1.66 1.34; Si 1.66 1.66 1.34; Si -1.66 1.66 1.34; Mo 1.64 -1.64 -1.41; Mo -1.64 -1.64 -1.41; Mo 1.64 1.65 -1.40; Mo -1.64 1.65 -1.40; Si 0.00 -3.17 -0.06; Si 3.17 0.00 -0.06; Si -3.17 0.00 -0.06; Si 0.00 3.17 -0.06"}}}, "compared": {"Mo-rich": {"lowest of these sites": {"r²SCAN": "Si site", "PBEsol": "Si site", "RPBE": "Si site", "optB86b-vdW": "Si site"}, "each route's highest saddle over the guest on its lowest site, eV": {"by Mo vacancies": {"r²SCAN": 10.34, "PBEsol": 9.79, "RPBE": 9.28, "optB86b-vdW": 9.39}}}, "Si-rich": {"lowest of these sites": {"r²SCAN": "Mo site", "PBEsol": "Mo site", "RPBE": "Mo site", "optB86b-vdW": "Mo site"}, "each route's highest saddle over the guest on its lowest site, eV": {"by Mo vacancies": {"r²SCAN": 8.66, "PBEsol": 7.97, "RPBE": 7.79, "optB86b-vdW": 7.93}}}}, "notes_on_the_results": {"doubts": ["The route by Mo vacancies has doubts, which its own record lists."]}, "run_times": ["r²SCAN relaxation of the perfect supercell, in our DFT code (192 atoms): 129 s on 16 vCPUs (AMD EPYC).", "r²SCAN single points at the full cutoff, on the fine mesh with a search for lower electronic states, and on the coarse mesh, in our DFT code, 3 runs (192 atoms): 603 to 766 s each on 32 vCPUs (AMD EPYC).", "single points in PBEsol, RPBE, optB86b-vdW, in our DFT code, 3 runs (192 atoms): 216 to 355 s each on 8 vCPUs (AMD EPYC).", "relaxations of a reference crystal or molecule in each functional, in our DFT code, 8 runs (1 to 8 atoms): 5 to 59 s each on 8 vCPUs (AMD EPYC).", "a search for single sites' forms with the learned potential PET-OMat-S 1.0, which only proposes structures, 2 runs (192 atoms): 64 to 69 s each on 4 vCPUs (Intel Xeon).", "r²SCAN relaxations of one site, in our DFT code, 2 runs (192 atoms): 509 to 544 s each on 8 vCPUs (Intel Xeon)."]}